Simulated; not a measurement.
{"formula": "La2WO6", "space_group": "P2_12_12_1", "property": "point defect", "of": {"defect": "W vacancy", "site": ["W", "4a", 0.051, 0.7287, 0.819]}, "method": {"name": "r²SCAN supercell at one k-point, searched from several starting structures in PBEsol, corrected for its size, and set against HSE06's band edges", "program": "VASP 6.6.1, with our DFT code for the band edges and the permittivity, and pydefect 0.10.1 for the correction"}, "notes": ["The band edges are HSE06's, by our DFT code, 4.7 eV apart. Aligned by the mean electrostatic potential, HSE06's valence-band top lies 0.69 eV below r²SCAN's, and its conduction-band bottom 0.43 eV above r²SCAN's, whose gap is 3.63 eV with the supercell's settings. These values leave out spin–orbit coupling, which narrows the ground state's gap by 0.09 eV. Unless it is said below, a deep level stays put while those edges move, so its depth changes by that edge's shift.", "Only the nearest neighbours are listed, so longer bonds may be left out.", "The remaining notes are on the crystal's structure and ground state.", "In a wide-gap oxide of Ti, V, Nb, Ta, Mo or W, the gap in r²SCAN is typically 0 to 15% below the measured edge of absorption, by our tests."], "caution": "Some of these results are doubtful; see the notes after them.", "values": {"stable_charges": null, "transition_levels": null}, "structure": {"cell": {"a": 7.517, "b": 10.39, "c": 12.809}, "sites": [["La", "4a", 0.02, 0.2229, 0.4131], ["La", "4a", 0.0676, 0.0844, 0.9154], ["La", "4a", 0.2367, 0.0476, 0.1739], ["La", "4a", 0.2387, 0.5544, 0.3657], ["W", "4a", 0.0353, 0.3778, 0.1308], ["W", "4a", 0.051, 0.7287, 0.819], ["O", "4a", 0.0011, 0.2928, 0.8162], ["O", "4a", 0.0227, 0.5576, 0.7701], ["O", "4a", 0.0256, 0.2033, 0.081], ["O", "4a", 0.0286, 0.9433, 0.0704], ["O", "4a", 0.0496, 0.5451, 0.2069], ["O", "4a", 0.0986, 0.9474, 0.4814], ["O", "4a", 0.1514, 0.2485, 0.6107], ["O", "4a", 0.1746, 0.6571, 0.9351], ["O", "4a", 0.1747, 0.3042, 0.2485], ["O", "4a", 0.1768, 0.8821, 0.8505], ["O", "4a", 0.1788, 0.8518, 0.2943], ["O", "4a", 0.2509, 0.5897, 0.5556]], "relaxed_in": "r²SCAN", "starting_structure": "a calculated one from the Materials Project"}, "ground_state": {"method": "r²SCAN", "program": "our DFT code", "energy_above_hull_meV_per_atom": 7, "magnetic_order": "none"}, "notes_on_the_results": {"notes": ["Charges from +4 to −6 were calculated, in a supercell of 144 atoms whose images lie 12.8 Å apart. There, at one mean-value k-point, away from Γ, VASP relaxed 101 defect structures with PBEsol, and then, with r²SCAN, the best at each charge that the defect held. A relaxation stops, often at its first step in the second functional, once it is predicted to gain under 4 meV more in the first or 8 meV in the second, and that gain is counted. One that runs out of steps may have up to 50 meV left. The size correction (after Kumagai and Oba) uses a static permittivity of 28 to 48 by axis. Of two sites it is on the one that is lowest at a charge of −6, by 1.44 eV in PBEsol. Its other charges were started only there, and on another site its levels may differ.", "The defect's levels aren't settled, since at a charge of +4 and 0 a run didn't finish or didn't settle.", "The study goes on without counting those runs of the defect, so none of the numbers below is settled. That leaves no calculated state at a charge of +4, though one there may be stable. It may lie far lower, so any formation energy below may be far too high, and any charge beyond those that were calculated is a guess. As the Fermi level rises through the gap, the defect's charge goes from +3 to +1, then −2, then −3, then −4, then −6. (+3/+1) lies 1.34 eV above the valence-band top and 3.41 eV below the conduction-band bottom. It takes more than one electron at once (negative U), and there the charge +2 lies 0.11 eV higher. (+1/−2) lies 1.76 eV above the valence-band top and 2.98 eV below the conduction-band bottom. It takes more than one electron at once (negative U), and there the charge 0 lies 0.16 eV higher and −1 lies 0.03 eV higher. (−2/−3) lies 2.19 eV above the valence-band top and 2.56 eV below the conduction-band bottom. (−3/−4) lies 2.51 eV above the valence-band top and 2.24 eV below the conduction-band bottom. (−4/−6) lies 2.51 eV above the valence-band top and 2.23 eV below the conduction-band bottom. It takes more than one electron at once (negative U), and there the charge −5 lies 0.27 eV higher.", "At a charge of −6, its 5 nearest O (at first 1.78 to 1.91 Å away) move by 0.2 to 0.7 Å outwards. At a charge of −4, its 5 nearest O (at first 1.78 to 1.91 Å away) move by up to 0.6 Å outwards and 0.2 Å inwards, and two O have formed a bond of 1.48 Å. At a charge of −3, with one unpaired electron and 93% of the atoms' spin on two O, one O atom nearby moves 1.2 Å, and then has 1 O at 1.34 Å, while one other O atom moves 0.7 Å away from the site. At a charge of −2, one O atom nearby moves 1.5 Å, into the empty site, and then has 2 O at 1.47 Å. At a charge of +1, with one unpaired electron and 87% of the atoms' spin on two O, one O atom nearby moves 1.5 Å away from the site, and then has 1 O at 1.49 Å, while 2 other O atoms move 0.8 to 1.2 Å, and 6 atoms have between them formed 3 O–O bonds of 1.34 to 1.49 Å.", "Formation energy, not settled: 4.18 eV with the Fermi level in mid-gap (1.14 eV at the valence-band top and −9.64 eV at the conduction-band bottom), under the conditions of growth that favour the defect most, with a chemical potential, counted from the element at 0 K, of −7.52 eV for W, in equilibrium with O₂ gas at 1000 K and 1 bar and solid La₆WO₁₂ from the Materials Project. Under the conditions that favour it least, it costs 7.52 eV more. Where the energy is below zero, the defect would form until it had moved the Fermi level.", "At a charge of −5 the defect can capture an electron from the conduction-band bottom, which frees 2.50 eV. Its luminescence isn't settled, since its levels aren't, so these numbers are only for information. The atoms then move, by 4.0 amu^½ Å in mass-weighted distance, and give 1.27 eV to phonons, so the emission peaks at 1.23 eV. Of that relaxation, 0.27 eV is the correction for the cell's size, mostly for the ions' polarisation beyond it. The motion and its forces are only those within the cell. By the forces that set off that motion, the phonons' mean energy is 47 meV, and so the Huang–Rhys factor is 27. That makes the band 0.57 eV wide at half its height in the cold, and 0.68 eV at 300 K. The two states' parabolas cross 0.30 eV up, which is the classical barrier to capture without light. Any error in HSE06's gap passes into these energies. This capture is at the level (−5/−6), 2.25 eV above the valence-band top and 2.50 eV below the conduction-band bottom. That isn't among the levels above, since the state at a charge of −5 misses being stable by 0.27 eV where it comes nearest. In that state, with one unpaired electron and 66% of the atoms' spin on one O, its 5 nearest O (at first 1.78 to 1.91 Å away) move by 0.1 to 0.6 Å outwards.", "At a charge of 0 at least one starting structure didn't settle, or rearranged the whole cell, and is left out. At a charge of −4 or above, the vacancy's holes can bond the anions around it in many ways. So further starting structures brought those anions together, or moved one towards the empty site. The most promising new structures, if any, were also relaxed in r²SCAN, and count where it finds them clearly lower. A still lower one isn't ruled out. At a charge of −6 the correction for the cell's size is 2.2 eV. It takes the charge as a point, and hasn't been tested here at so high a charge, so what rests on that state is less sure than usual.", "The remaining notes are on the crystal's structure and ground state.", "The crystal lies 7 meV per atom above another structure of this formula, one from the Materials Project in space group P2_12_12_1 too but with its atoms arranged differently."], "on_the_method": {"known_error": "This sort of defect wasn't checked systematically, but donors' levels deeper than 0.1 eV were 0.4 eV from measured ones on average, and anion vacancies' 0.6 eV; formation energies were 0.5 eV off for Schottky and Frenkel pairs, nearly all in halides, and a like calculation of neutral oxygen vacancies was 0.8 eV off."}}, "run_times": {"this_property": ["Our DFT code, r²SCAN single point (72 atoms, 12 k-points): 78 s on 4 vCPUs (Intel Xeon Platinum 8259CL).", "Our DFT code, HSE06 single point with band energies (72 atoms, 4 k-points, bands at 5 k-points): 13 min on 32 vCPUs (AMD EPYC).", "Our DFT code, r²SCAN single point with band energies (72 atoms, 24 k-points, bands at 4 k-points): 2.6 min on 4 vCPUs (Intel Xeon 6975P-C).", "Our DFT code, r²SCAN DFPT Γ-point phonons, permittivity and Born charges with their ground state (72 atoms, 12 k-points, further k-points of its own for the field's response): 10 min on 16 vCPUs (AMD EPYC).", "pydefect, finite-size charge corrections, 110 runs: 2 to 4 s each on 4 vCPUs, summing to 4.7 min.", "Its runs, timed or not, include those on the perfect crystal, and any on an element, but not those behind its hull of competing phases."]}}